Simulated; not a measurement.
{"formula": "VPd3Au12", "space_group": "P4/mmm", "property": "magnetic ground state among collinear orders", "method": {"name": "r²SCAN", "program": "dft", "known_error": "On metals of V to Ni other than oxides and halides in our tests, it told rightly whether a magnet has a net moment or is an antiferromagnet in 82 of 96, made strong magnets' net moments 14% too large on average, and gave moments to 13 of 22 that have no magnetic order. Its competing phases and elements may have used any of our builds. Put on one zero, their energies agreed within 0.13 meV per atom in nine of ten, but about one magnetic run in fifty ended in another state."}, "notes": ["The moments are spins alone, and a site's is that within a sphere whose radius is about 0.4 of its atom's shortest bond.", "A label such as Pd2 counts that element's sites, in the structure's order.", "The values with spin–orbit coupling rest on a further run, with no atom moved and the spins started along c. All the others leave it out.", "Plain r²SCAN's moments in the antiferromagnetic metals that we tested were about right where the measured ones are large, but 1 to 2 μB too high where those are about 2 μB or less. Plain r²SCAN also gives moments, small or large, to many metals that have no magnetic order."], "caution": "Some of these results are doubtful; see the notes after them.", "values": {"magnetic_order": "antiferromagnetic", "kind_of_order_is_decided_in_this_method": true, "net_moment_μB_per_formula_unit": 0.0, "site_moments_μB": {"V": [2.58, -2.58], "Pd2": [0.06, -0.06]}, "with_spin_orbit": {"sizes_of_spin_moments_μB": {"V": 2.54}}, "without_it_on_the_same_k_points": {"sizes_of_spin_moments_μB": {"V": 2.57}}, "list_of_orders": [{"order": "the ground state's order (spins opposed in all of the V–V pairs at 4.08 Å and none at 16.18 Å)", "energy_meV_per_magnetic_atom": -106}, {"order": "spins opposed in all of the V–V pairs at 4.08 Å and all at 16.18 Å", "energy_meV_per_magnetic_atom": -95}, {"order": "spins opposed in none of the V–V pairs at 4.08 Å and all at 16.18 Å", "energy_meV_per_magnetic_atom": -27}, {"order": "spins opposed in half of the V–V pairs at 4.08 Å and none at 16.18 Å", "energy_meV_per_magnetic_atom": -9.7}, {"order": "parallel spins", "energy_meV_per_magnetic_atom": 0}]}, "structure": {"cell": {"a": 4.085, "c": 16.179}, "sites": [["V", "1a", 0, 0, 0], ["Pd", "1b", 0, 0, 0.5], ["Pd", "2g", 0, 0, 0.2506], ["Au", "1c", 0.5, 0.5, 0], ["Au", "1d", 0.5, 0.5, 0.5], ["Au", "2h", 0.5, 0.5, 0.2508], ["Au", "4i", 0, 0.5, 0.1245], ["Au", "4i", 0, 0.5, 0.3754]], "relaxed_in": "r²SCAN", "starting_structure": "a calculated one from the Alexandria database"}, "ground_state": {"method": "r²SCAN", "program": "dft", "energy_above_hull_meV_per_atom": 28}, "notes_on_the_results": {"notes": ["By their coarse meshes of k-points, the list's energies can be several meV off.", "Spins are opposed in all of the V–V pairs at 4.08 Å and in none at 5.78 Å. The spins form alternating (110) layers, 2.9 Å apart.", "This is the lowest state found from seven collinear starts. The list's distances and energies, per V, are from rougher runs with fewer k-points, on the structure relaxed from parallel spins. With the full k-points, and relaxed only where that promised a gain, this state lies 91 meV per V below parallel spins. Relaxing this order promised next to no gain, so its structure is the one to which the parallel start relaxed. The list leaves out further states, from −8.6 up."]}}